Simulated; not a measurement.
{"formula": "NdRh2Si2", "space_group": "I4/mmm", "property": "optical response and colour of a metal", "method": {"name": "r²SCAN", "program": "our DFT code", "known_error": "In our tests on 21 metals, its reflectance near 633 nm missed the measured one by 4 percentage points in the median, but by 19 to 28 in copper, TiN and AuAl₂, and in an earlier test by 38 in VN."}, "notes": ["The spectrum is that of independent particles, without local fields or spin–orbit coupling. The free electrons' damping isn't calculated, but taken as 0.1 eV. The transitions between bands are smeared by 0.1 eV, and their lifetimes, which would smooth peaks and dips, are left out.", "A reflectance is a flat surface's at normal incidence, and the colour is that of its mirror reflection in daylight. They and ε are means over polarisations. The film is free-standing and has that mean ε, and the sunlight is AM1.5G. The sphere is far smaller than the wavelength, and a value for a range is a mean over photon energy. The dip is the lowest clear local minimum from 390 to 750 nm, and its place is only rough.", "The 4f electrons of Nd are held in the core, so every transition from or to them is missing.", "The lowest plasmon is taken as the first energy at which ε₁ rises through zero with an ε₂ under 2, or under 5 if that zero is sharp. The strongest peak of energy loss can lie far higher.", "The remaining notes are on the crystal's structure and ground state.", "Nd is calculated as trivalent, with its 4f electrons held in the core, so their moment and levels are left out. Its PAW file is pslibrary's, regenerated with an added f projector that was set by agreement with VASP."], "structure": {"cell": {"a": 4.089, "c": 10.144}, "sites": [["Nd", "2a", 0, 0, 0], ["Rh", "4d", 0, 0.5, 0.25], ["Si", "4e", 0, 0, 0.3741]], "relaxed_in": "r²SCAN", "starting_structure": "a measured one from the Crystallography Open Database"}, "values": {"unscreened_plasma_energy_of_free_electrons_eV": 4.26, "least_unscreened_plasma_energy_over_polarisations_eV": 3.67, "polarisation_of_plasmon_and_onset": "along c", "lowest_plasmon_eV": 2.6, "interband_onset_eV": null, "width_of_clear_window_above_plasmon_eV": 0.0, "reflectance_percent": {"450 nm": 38, "550 nm": 51, "633 nm": 54, "650 nm": 55}, "permittivity_at_633_nm": {"ε1": -2.4, "ε2": 16}, "dip_in_reflectance": {"wavelength_nm": 470, "reflectance_percent": 37}, "interband_ε2": {"0.5 eV": 45, "0.75 eV": 41, "1 eV": 32, "1.25 eV": 24, "1.5 eV": 21, "2 eV": 15, "3 eV": 11, "5 eV": 7.3}, "plasmonic_quality_−ε1/ε2_at_633_nm": 0.15, "colour_CIELAB": {"L*": 76, "a*": -1, "b*": 13, "C*": 13}, "sunlight_absorbed_by_an_opaque_piece_percent": 43, "daylight_through_a_10_nm_film_percent": 34, "width_of_hyperbolic_range_eV": 0.0, "absorption_of_a_small_sphere_in_water_um2_per_um3": {"400 to 700 nm": 21, "700 to 1350 nm": 5.3}, "mean_interband_ε2_from_800_to_2500_nm": 32}, "ground_state": {"method": "r²SCAN", "program": "our DFT code", "energy_above_hull_meV_per_atom": 0, "magnetic_order_without_4f_moments": "none"}, "notes_on_the_results": {"notes": ["The free electrons' plasma energy is 4.26 eV (3.7 across c and 5.3 along c). The plasmon is given for light polarised along c, where the crystal conducts best. With the transitions between bands, the lowest plasmon lies at 2.60 eV, where that polarisation's ε₁ rises through zero and ε₂, with the free electrons' part, is 4.0. With such a loss a zero counts only if its width is under a fifth of its energy, and this one's width is 0.38 eV. By axis, the lowest plasmons are: none under 8 eV (a zero at 0.63 eV is too damped) across c and 2.60 eV along c.", "Up to 8 eV, the mean ε₂ of the transitions between bands has a local peak of 9.4 at 4.1 eV. For light polarised along c, the ε₂ of the transitions between bands is already over 1 at 0.3 eV, the lowest energy that is looked at, so no onset is given. It is over 1 at the plasmon, so no clear window, in which it would stay under 1, opens there.", "Between 0.5 and 5 eV, a small sphere of it in water absorbs with its most prominent peak at 2.49 eV, where its cross-section for each volume is 32 μm² per μm³ and ε is −2.7 + 4.4i for the polarisation that absorbs most. By 5 eV that cross-section has risen further, to 46. The sphere's plasmon needs ε₁ near −3.5 and a small ε₂.", "From 0.64 eV to 1.53 eV, ε₁ is negative for one polarisation and positive for another, and that is the widest of several such stretches. But to count as hyperbolic it has to be larger in size than ε₂ in both, and no such range is 0.05 eV wide. Within that stretch it comes nearest at 0.80 eV, where ε is 11 + 34i across c and −52 + 67i along c."]}, "run_times": {"this_property": ["Our DFT code, r²SCAN single point with independent-particle optics (5 atoms, 864 k-points, 41 empty bands): 3.2 min on 4 vCPUs (AMD EPYC)."]}}